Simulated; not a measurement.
{"formula": "NaLi3GeO4", "space_group": "I4_1/a", "property": "elastic stiffness", "method": {"name": "r²SCAN, from the stresses under strains of about 1% with the atoms relaxed, at 0 K", "program": "dft", "known_error": "In our tests of r²SCAN on semiconductors and insulators without moments, the bulk modulus was typically 6% from the measured one (167 crystals), and the shear modulus 4%, mostly too high (57)."}, "notes": ["The constants are the independent ones, in Voigt's notation, with x along a and y in the plane of a and b.", "The first three moduli are a polycrystal's, as Hill's means of Reuss's and Voigt's bounds, and they give the sound speeds and the Debye temperature. The hydrostatic bulk modulus is a single crystal's, in the limit of zero pressure. The minimum conductivity is Cahill's estimate of what vibrations alone would carry in the same solid fully disordered, at high temperature, and isn't the crystal's.", "An elastically stable crystal can still have unstable vibrations.", "The remaining notes are on the crystal's structure and ground state.", "The gap in r²SCAN is typically 20 to 30% too narrow, by our tests."], "structure": {"origin_choice": 2, "cell": {"a": 11.02, "c": 12.715}, "sites": [["Na", "16f", 0.227, 0.011, 0.408], ["Li", "16f", 0.0089, 0.1053, 0.3186], ["Li", "16f", 0.0219, 0.0933, 0.0563], ["Li", "16f", 0.0285, 0.0873, 0.5635], ["Ge", "16f", 0.0333, 0.0743, 0.8072], ["O", "16f", 0.0529, 0.4022, 0.9215], ["O", "16f", 0.0608, 0.421, 0.6955], ["O", "16f", 0.082, 0.4218, 0.1842], ["O", "16f", 0.0861, 0.4147, 0.4483]], "relaxed_in": "r²SCAN", "starting_structure": "a measured one from the Crystallography Open Database"}, "values": {"bulk_modulus_GPa": 65.0, "shear_modulus_GPa": 34.0, "young_modulus_GPa": 86.9, "poisson_ratio": 0.28, "elastically_stable": true, "elastic_constants_GPa": {"C11": 104, "C12": 65.1, "C13": 33.0, "C33": 117, "C44": 31.9, "C66": 53.6, "C16": -6.0}, "density_g_per_cm3": 3.1, "hydrostatic_bulk_modulus_GPa": 64.9, "bulk_modulus_bounds_GPa": [64.9, 65.2], "shear_modulus_bounds_GPa": [31.7, 36.4], "universal_anisotropy_index": 0.75, "bulk_over_shear_modulus": 1.91, "young_moduli_along_x_y_z_GPa": [59.7, 59.7, 104], "linear_compressibilities_along_x_y_z_per_TPa": [4.78, 4.78, 5.85], "longitudinal_sound_speed_km_per_s": 5.96, "transverse_sound_speed_km_per_s": 3.31, "mean_sound_speed_km_per_s": 3.69, "debye_temperature_K": 498, "minimum_lattice_thermal_conductivity_W_per_m_K": 1.4}, "ground_state": {"method": "r²SCAN", "program": "dft", "energy_above_hull_meV_per_atom": 0, "magnetic_order": "none"}, "run_times": {"this_property": ["r²SCAN relaxation in a fixed cell for the elastic constants, 5 runs (72 atoms, 3×3×3 k-mesh): from 16 s (1 step) to 82 s (5 steps) on 16 vCPUs, summing to 3.7 min."]}}